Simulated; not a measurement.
{"formula": "Sc2WRh9", "space_group": "P4/mmm", "property": "orbital make-up of the electronic states", "method": {"name": "r²SCAN, with Löwdin's projections of the states", "program": "our DFT code", "known_error": "In our tests on 61 crystals, our DFT code and VASP agreed within 0.05 eV on a centre and 1 point on a share nine times in ten, but another choice of orbitals often changes a share by 10 to 60% of itself, and typically moves a centre by 0.1 eV, or by 0.3 for an early metal's d and 0.7 for a metal's p."}, "notes": ["Our DFT code projects the states on free atoms' orbitals, made orthogonal by Löwdin's method, and our own script averages over energy, so counts and shares are approximate.", "A shell's centre is the mean energy of the middle 80% of its filled states, over all its element's atoms, and its marks are the means around their 10% and 90% points. Its count includes its share of the bonds, so a formally empty shell has one too.", "Energies are from the Fermi level, and states are counted down to −12 eV, or −17 for Sc 3d and W 5d. A shell may have gaps between its marks, so its centre is a mean and needn't be a level. Weight in a distant band can pull a mark far out, and the centre too.", "Densities of states are of both spins, and are converged to about 5%, except beside narrow peaks and in dips. Those at the Fermi level are averaged over about 0.1 eV, so beside a steep edge they take in its tail.", "The rest of the states lies in shells that aren't named, such as most elements' outer s, or in no orbital, as between the atoms. Most metals' empty p shells aren't projected on, so their neighbours' counts and shares take in part of that weight.", "The d shell of Sc is wide enough to take in part of the neighbours' states, so its weight in the filled states and at the Fermi level can be too high.", "These states are calculated without spin–orbit coupling, which would split W 5d."], "structure": {"cell": {"a": 3.869, "c": 11.672}, "sites": [["Sc", "2g", 0, 0, 0.3333], ["W", "1a", 0, 0, 0], ["Rh", "1c", 0.5, 0.5, 0], ["Rh", "2e", 0, 0.5, 0.5], ["Rh", "2h", 0.5, 0.5, 0.3303], ["Rh", "4i", 0, 0.5, 0.1575]], "relaxed_in": "r²SCAN", "starting_structure": "a calculated one from the Alexandria database"}, "values": {"filled_shells": {"Sc 3d": {"electrons_per_atom": 1.8, "centre_eV": -2.45, "lower_mark_eV": -4.5, "upper_mark_eV": -0.5}, "W 5d": {"electrons_per_atom": 4.7, "centre_eV": -3.58, "lower_mark_eV": -5.6, "upper_mark_eV": -0.9}, "Rh 4d": {"electrons_per_atom": 8.2, "centre_eV": -2.74, "lower_mark_eV": -4.9, "upper_mark_eV": -0.8}}, "states_at_the_fermi_level_per_eV_per_atom": 0.88, "mean_states_per_eV_per_atom_in_ranges_from_the_fermi_level": {"−1.5 to 0 eV": 1.25, "−0.3 to 0 eV": 0.86, "0 to 0.3 eV": 0.71, "0 to 1.5 eV": 0.58}, "shares_at_the_fermi_level_percent": {"Rh 4d": 62, "Sc 3d": 11, "W 5d": 7, "the rest": 20}, "states_at_the_fermi_level_per_eV_per_atom_of_its_element": {"Sc 3d": 0.58, "W 5d": 0.73, "Rh 4d": 0.73}}, "ground_state": {"method": "r²SCAN", "program": "our DFT code", "energy_above_hull_meV_per_atom": 16, "magnetic_order": "none"}, "notes_on_the_results": {"notes": ["Within 1.5 eV of the Fermi level the density of states, per eV and atom and averaged over about 0.1 eV, is highest (2.01) at −1.15 eV. Within 1.5 eV of the Fermi level it is lowest (0.32) at +1.35 eV."]}, "run_times": {"this_property": ["Our DFT code, r²SCAN single point with density of states (12 atoms, 243 k-points, 1,734-point k-mesh for the density of states): 21 s on 16 vCPUs (AMD EPYC)."]}}